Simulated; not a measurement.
{"formula": "C15H17ClCuN2O2", "space_group": "P-1", "property": "refractive index and optical absorption", "method": {"name": "r²SCAN+rVV10 by independent particles, moved to HSE06's gap, without excitons, local fields, phonons or spin–orbit coupling", "program": "dft", "known_error": "We have no test on magnets, and in our tests on 54 other crystals with direct gaps over 1.2 eV, it missed the refractive index measured below the gap by 3% on average."}, "notes": ["In a magnet one shift for all transitions is crude, and those within an ion's own shell, which colour many such crystals, are missing. Local fields, which are strong in a molecule or a molecular ion, would lower the index most along its bonds, and can halve the birefringence, though they hardly changed a carbonate's.", "The onsets share the error of HSE06's gap. In our tests on nine magnetic oxides of copper, HSE06's gap was always wider than the measured one, by 1.4 eV on average.", "Coordinates of k are in the reciprocal axes of the conventional cell.", "The remaining notes are on the crystal's structure and ground state.", "r²SCAN binds monovalent Cu in oxides too weakly against divalent Cu and the metal, by about 0.1 eV for each Cu atom in our test against measurement. So it makes Cu₂O unstable against CuO and Cu, though the real one is stable. r²SCAN binds monovalent Cu in halides too weakly against divalent Cu and the metal, by 0.3 to 0.5 eV for each Cu atom in our tests against measurement. So it makes the real CuCl, CuBr and CuI unstable, and halides with less Cu too stable.", "Without a U, the gap in r²SCAN+rVV10 of a compound with moments on an open d shell can be several times too narrow.", "r²SCAN+rVV10 can choose the wrong magnetic order, or give one to a crystal that really has none."], "caution": "Some of these results are doubtful; see the notes after them.", "values": {"refractive_index_at_long_wavelengths": 1.8, "electronic_permittivity": 3.22, "refractive_index_at_589_nm": 1.85, "refractive_index_at_589_nm_by_polarisation": {"at 24° from a": 1.58, "at 37° from b": 1.91, "at 29° from c": 2.03}, "birefringence_at_long_wavelengths": 0.396, "birefringence_at_589_nm": 0.45, "abbe_number": 20, "onset_of_direct_absorption_at_1_per_μm_eV": 3.12, "onset_above_band_gap_eV": 0.12, "onset_of_direct_absorption_at_10_per_μm_eV": 4.01, "direct_absorption_at_589_nm_per_μm": 0, "efficiency_of_an_ideal_solar_cell_0.5_μm_thick_by_direct_absorption_percent": 0.7}, "structure": {"cell": {"a": 7.039, "b": 8.918, "c": 11.661, "alpha": 101.93, "beta": 101.07, "gamma": 92.8}, "sites": [["N", "2i", 0.1163, 0.3531, 0.2473], ["N", "2i", 0.1943, 0.3565, 0.0385], ["H", "2i", 0.0422, 0.2631, 0.5019], ["H", "2i", 0.0086, 0.155, -0.0023], ["H", "2i", 0.084, -0.001, 0.3854], ["H", "2i", 0.0736, 0.4861, 0.404], ["H", "2i", 0.14, 0.9699, 0.1806], ["H", "2i", 0.2514, 0.2616, 0.8734], ["H", "2i", 0.2587, 0.1273, 0.0325], ["H", "2i", 0.2809, -0.0226, 0.6085], ["H", "2i", 0.2897, 0.6291, 0.5634], ["H", "2i", 0.3318, 0.3837, 0.7363], ["H", "2i", 0.3526, 0.8971, 1], ["H", "2i", 0.418, 0.8757, 0.7981], ["H", "2i", 0.3892, 0.1528, 0.5889], ["H", "2i", 0.4369, 0.8198, 0.2105], ["H", "2i", 0.4678, 0.5016, 0.5941], ["H", "2i", 0.4699, 0.2972, 0.3749], ["H", "2i", 0.5326, -0.0015, 0.608], ["Cu", "2i", 0.1798, 0.5234, 0.17], ["C", "2i", 0.0692, 0.2453, 0.4117], ["C", "2i", 0.0901, 0.0996, 0.3472], ["C", "2i", 0.0842, 0.369, 0.3586], ["C", "2i", 0.1208, 0.0826, 0.2315], ["C", "2i", 0.13, 0.212, 0.1831], ["C", "2i", 0.1486, 0.2036, 0.0564], ["C", "2i", 0.2431, 0.3672, 0.9389], ["C", "2i", 0.2895, 0.508, 0.906], ["C", "2i", 0.2938, 0.655, 0.9835], ["C", "2i", 0.3355, 0.498, 0.7923], ["C", "2i", 0.3443, 0.785, 0.9403], ["C", "2i", 0.3803, 0.6267, 0.7505], ["C", "2i", 0.3829, 0.7714, 0.8272], ["C", "2i", 0.4112, 0.0583, 0.6357], ["C", "2i", 0.4193, 0.6138, 0.6272], ["O", "2i", 0.254, 0.6767, 0.0904], ["O", "2i", 0.4438, 0.1112, 0.7619], ["Cl", "2i", 0.1674, 0.7141, 0.3272]], "relaxed_in": "r²SCAN+rVV10", "starting_structure": "a measured one from the Crystallography Open Database"}, "ground_state": {"method": "r²SCAN+rVV10", "program": "dft", "energy_above_hull_meV_per_atom": 193, "magnetic_order": "antiferromagnetic", "kind_of_order_is_decided_in_this_method": false}, "notes_on_the_results": {"notes": ["Every transition is moved up by 1.42 eV, which makes the least direct gap 3.00 eV, as in HSE06. That is also its band gap.", "The transition across r²SCAN+rVV10's least direct gap, at the zone-boundary point k = (0.5, 0, 0), is forbidden or nearly so: its Kane energy 2|p|²/m is under 0.01 eV. The first transition at that point whose mean Kane energy is 1 eV or more lies 2.19 eV higher.", "Some polarisation reaches 1 per μm at 3.09 eV, but from 3.16 to 3.82 eV none does, and only at 4.15 eV do they all. The first polarisation lies at 19° from c and the last along c, 19° apart. In between, the strongest absorption falls back to 0.00 per μm, at 3.60 eV.", "Up to 10 eV, the mean ε₂, smoothed by 0.1 eV, has 7 peaks, of which the lowest in energy and the most prominent are 2.2 at 4.1 eV, 2.6 at 5.1 eV, 3.4 at 6.4 eV and 3.6 at 6.8 eV.", "Sunlight (AM1.5G) offers 1.9 mA/cm² above the band gap of 3.00 eV, of which a film 500 nm thick on a mirror, with no reflection at its front, absorbs 0.3. With only the radiative loss of a perfect absorber with that gap, a film's efficiency would be 0.7%.", "A weaker band lies below the main absorption, and the onset at 1 per μm may be either's.", "The remaining notes are on the crystal's structure and ground state.", "Its volume ends 8% smaller than in the measured structure from which it began. The calculation leaves out thermal and zero-point expansion.", "The magnetic order is undecided, since the lowest states are too close to rank with confidence."]}, "run_times": {"this_property": ["HSE06 single point with band energies (76 atoms, 12 k-points, bands at 7 k-points, spin-polarised): 2.4 min on 32 vCPUs (Intel Xeon).", "r²SCAN+rVV10 single point with independent-particle optics (76 atoms, 72 k-points, 36-point k-mesh for the optics, 300 bands, k·p interpolation between the k-points, spin-polarised): 3.8 min on 16 vCPUs (AMD EPYC).", "r²SCAN+rVV10 single point with independent-particle optics (76 atoms, 72 k-points, 1 k-point for the optics, 97 empty bands, spin-polarised): 4.9 min on 16 vCPUs (AMD EPYC).", "Together these used 3.6 vCPU-hours."]}}